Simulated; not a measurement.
{"formula": "Fr2ZnPb", "space_group": "Cmcm", "property": "orbital make-up of the electronic states", "method": {"name": "r²SCAN, with Löwdin's projections of the states", "program": "our DFT code", "known_error": "In our tests on 61 crystals, our DFT code and VASP agreed within 0.05 eV on a centre and 1 point on a share nine times in ten, but another choice of orbitals often changes a share by 10 to 60% of itself, and typically moves a centre by 0.1 eV, or by 0.3 for an early metal's d and 0.7 for a metal's p."}, "notes": ["Our DFT code projects the states on free atoms' orbitals, made orthogonal by Löwdin's method, and our own script averages over energy, so counts and shares are approximate.", "A shell's centre is the mean energy of the middle 80% of its filled states, over all its element's atoms, and its marks are the means around their 10% and 90% points. Its count includes its share of the bonds, so a formally empty shell has one too.", "In our tests against measurement (in arXiv:1505.05245 and arXiv:2007.11150), r²SCAN put the d states of Zn and Cd 1.6 to 3.2 eV too high.", "Energies are from the valence-band top, and states are counted down to −17 eV. A shell may have gaps between its marks, so its centre is a mean and needn't be a level. Weight in a distant band can pull a mark far out, and the centre too.", "The shares of the highest filled and the lowest empty state are means over any states that are degenerate with them. Those within 0.3 eV can differ, since a flatter band nearby can outweigh that state.", "These states are calculated without spin–orbit coupling, which would split Pb 6p, and could mix or swap the make-up of the band edges.", "The remaining notes are on the crystal's structure and ground state.", "Nearly all the compounds of Fr from which the hull is built are copies of like elements' compounds, so a missing competing phase is likelier than usual.", "The ground state's two gaps alone don't show whether spin–orbit coupling has inverted the bands.", "Without spin–orbit coupling, the gap in r²SCAN of a compound of Pb, Bi or Po can be far wider than the real one, as it is in PbTe and Bi₂Te₃."], "caution": "Some of these results are doubtful; see the notes after them.", "structure": {"cell": {"a": 12.419, "b": 8.379, "c": 7.283}, "sites": [["Fr", "8g", 0.1658, 0.3352, 0.25], ["Zn", "4a", 0, 0, 0], ["Pb", "4c", 0, 0.7692, 0.25]], "relaxed_in": "r²SCAN", "starting_structure": "a guess, made by putting other elements into another crystal's structure, with its cell estimated from like compounds, by learned potentials and a fit to DFT's volumes"}, "values": {"filled_shells": {"Zn 3d": {"electrons_per_atom": 10.0, "centre_eV": -7.13, "lower_mark_eV": -7.3, "upper_mark_eV": -6.9}, "Pb 6s": {"electrons_per_atom": 1.8, "centre_eV": -8.02, "lower_mark_eV": -9.3, "upper_mark_eV": -4.8}, "Pb 6p": {"electrons_per_atom": 3.9, "centre_eV": -1.09, "lower_mark_eV": -3.6, "upper_mark_eV": -0.2}}, "shares_within_0.3_eV_of_the_valence_band_top_percent": {"Pb 6p": 76, "Zn 3d": 1, "the rest": 24}, "shares_within_0.3_eV_of_the_conduction_band_bottom_percent": {"Pb 6s": 17, "Pb 6p": 14, "Zn 3d": 1, "the rest": 68}, "shares_of_the_highest_filled_state_percent": {"Pb 6p": 80, "Zn 3d": 1, "the rest": 19}, "shares_of_the_lowest_empty_state_percent": {"Pb 6s": 19, "Pb 6p": 6, "Zn 3d": 1, "the rest": 74}}, "ground_state": {"method": "r²SCAN", "program": "our DFT code", "energy_above_hull_meV_per_atom": 2, "magnetic_order": "none"}, "notes_on_the_results": {"notes": ["At the conduction-band bottom the band is so light that few k-points lie near it, so the shares within 0.3 eV of it may be off by 10 points.", "The rest of the states lies in shells that aren't named, such as most elements' outer s, or in no orbital, as between the atoms. At the conduction-band bottom it is so large that the named shells are a poor description. Most metals' empty p shells aren't projected on, so their neighbours' counts and shares take in part of that weight."]}, "run_times": {"this_property": ["Our DFT code, r²SCAN single point with density of states (8 atoms, 100 k-points, 8×8×8 k-mesh for the density of states): 28 s on 16 vCPUs (Intel Xeon)."]}}